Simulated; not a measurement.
{"material": "monolayer ZrS₂ on Mo(110)", "family": "contacts to monolayer semiconductors", "design": {"channel": "ZrS2", "contact": "Mo", "face": null}, "system": "monolayer ZrS₂ on Mo(110)", "channel": "ZrS₂", "contact": "Mo", "contact_structure": "bcc", "contact_face": "(110)", "method": "One unstrained sheet on a slab of the contact, relaxed in r²SCAN+rVV10 by our DFT code, with 0.1 eV of Gaussian smearing, from a structure that the learned potential PET-MAD had chosen and relaxed. The free sheet's HSE06 band edges, with spin–orbit shifts from r²SCAN in VASP, are placed by the electrostatic potential at the sheet's innermost atoms. The values are the cells' weighted mean.", "check_against_measurements": {"summary": "Against published spectra of 18 monolayers on clean conductors (such as those of Bruix et al.), hole barriers were 0.20 eV off (root mean square, and 0.64 at worst), and the change from one channel to another 0.13 eV off, while three monolayer transistors' electron barriers (Xing et al. and Liu et al.) were 0.16 to 0.63 eV under the calculated ones. The change from one contact to another is much less sure: in those spectra it was 0.23 eV off, no better than predicting no change (0.20), and in devices, mostly of thicker flakes that were calculated as one sheet, it was 0.34 eV off against 0.42, a gain that rests on one laboratory's series, with only 5 of 14 large calculated changes measured at half their size or more. One more measured contact gave no result, as its relaxation didn't settle. A later comparison, with one spectrum each of MoSSe, WSSe, PtTe₂, phosphorene, arsenene and PbI₂ (such as that of Sakano et al.), was worse: their hole barriers were 0.38 eV off (0.73 for phosphorene), and a change of channel 0.41 eV, against 0.73 for predicting none. Beyond those, only the dichalcogenides of Mo and W, PtSe₂, InSe and GaSe were compared. The other properties, the metallic compounds and most of the other contacts weren't.", "properties": {"electron barrier": {"bar": "missed, with an error of 0.23 eV in a change of contact in spectra, against 0.20 for predicting no change, though it met the bar in devices and, over all the spectra, for a change of channel", "least_change_taken_as_resolved": "0.45 eV"}, "hole barrier": {"bar": "missed, with an error of 0.23 eV in a change of contact in spectra, against 0.20 for predicting no change, though it met the bar in devices and, over all the spectra, for a change of channel", "least_change_taken_as_resolved": "0.45 eV"}}, "failed": {"a barrier's change between two contacts, against spectra": "an error in a change of 0.23 eV, against a bar of 0.40 and 0.20 for predicting no change, though it beat that against devices"}}, "limits": "This is an ideal, clean and static contact to an undoped sheet, unlike a metal that is evaporated straight onto one. The free sheet's edges are moved rigidly, which leaves out the contact's screening of the gap and the mixing of their states. Barriers read from transistors can be far lower. Only pure Fe, Co and Ni have spin, and no charge density wave is looked for, though a contact's free top layer can relax into one. The sheet can shift one thin slab's work function by up to about 0.3 eV.", "caution": "Some of these results are doubtful; see the notes after them.", "definitions": "The electron barrier is the sheet's conduction edge less the Fermi level, and the hole barrier the Fermi level less its valence edge. The spacing is between the two facing planes of atoms. The work of separation parts the two without letting either relax.", "free_sheet": {"structure": "1T", "lattice_A": [3.678, 3.678], "ionisation_energy_eV": 7.059, "electron_affinity_eV": 5.073}, "values": {"electron_barrier_eV": 0.642, "hole_barrier_eV": 1.344, "work_function_of_slab_underside_eV": 4.67, "vacuum_level_change_on_adding_sheet_eV": 0.466, "rigid_work_of_separation_J_per_m2": 2.488, "spacing_between_outer_planes_A": 2.069}, "cells": [{"contact_thickness": "4 planes", "contact_strains": [0.0133, -0.0072], "area_A2": 140.59, "weight": 0.5, "values": {"electron_barrier_eV": 0.648, "hole_barrier_eV": 1.338, "work_function_of_slab_underside_eV": 4.653, "vacuum_level_change_on_adding_sheet_eV": 0.479, "rigid_work_of_separation_J_per_m2": 2.51, "spacing_between_outer_planes_A": 2.064}, "largest_force_eV_per_A": 0.031, "structure_from_learned_potential": {"cell_A": [[-11.034, 0.0, 0.0], [3.678, -12.741, 0.0], [0.0, 0.0, 25.795]], "symbols": ["Zr", "S", "S", "Zr", "S", "S", "Zr", "S", "S", "Zr", "S", "S", "Zr", "S", "S", "Zr", "S", "S", "Zr", "S", "S", "Zr", "S", "S", "Zr", "S", "S", "Zr", "S", "S", "Zr", "S", "S", "Zr", "S", "S", "Mo", "Mo", "Mo", "Mo", "Mo", "Mo", "Mo", "Mo", "Mo", "Mo", "Mo", "Mo", "Mo", "Mo", "Mo", "Mo", "Mo", "Mo", "Mo", "Mo", "Mo", "Mo", "Mo", "Mo", "Mo", "Mo", "Mo", "Mo", "Mo", "Mo", "Mo", "Mo", "Mo", "Mo", "Mo", "Mo", "Mo", "Mo", "Mo", "Mo", "Mo", "Mo", "Mo", "Mo", "Mo", "Mo", "Mo", "Mo", "Mo", "Mo", "Mo", "Mo", "Mo", "Mo", "Mo", "Mo", "Mo", "Mo", "Mo", "Mo", "Mo", "Mo", "Mo", "Mo", "Mo", "Mo", "Mo", "Mo", "Mo", "Mo", "Mo", "Mo", "Mo", "Mo", "Mo", "Mo", "Mo", "Mo", "Mo", "Mo"], "positions_A": [[-10.903, -17.456, 16.809], [-10.963, -15.489, 18.478], [-8.769, -16.572, 15.655], [-12.691, -14.443, 16.846], [-12.484, -12.261, 18.274], [-10.601, -13.686, 15.558], [-14.503, -11.17, 17.378], [-14.397, -8.904, 18.447], [-13.064, -10.061, 15.563], [-7.058, -17.553, 17.351], [-6.948, -15.382, 18.597], [-5.309, -16.696, 15.553], [-8.964, -14.458, 17.437], [-9.039, -12.121, 18.193], [-7.294, -13.82, 15.578], [-10.839, -11.188, 16.426], [-11.007, -9.13, 18.153], [-8.792, -9.795, 15.745], [-12.637, -7.778, 16.626], [-12.784, -5.877, 18.334], [-10.501, -6.778, 15.668], [-3.449, -17.533, 17.191], [-3.421, -15.355, 18.447], [-1.877, -16.583, 15.383], [-5.12, -14.427, 16.792], [-5.425, -12.35, 18.334], [-3.349, -13.022, 15.536], [-7.101, -11.472, 16.577], [-7.106, -9.246, 18.507], [-5.228, -9.963, 15.611], [-8.955, -7.927, 17.447], [-8.902, -5.809, 18.795], [-7.173, -6.925, 15.612], [-5.376, -7.944, 17.297], [-5.211, -5.774, 18.526], [-3.831, -6.888, 15.448], [-8.285, -0.084, 13.523], [-5.504, 0.002, 13.554], [-2.725, 0.076, 13.484], [0.054, 0.054, 13.513], [-9.149, -2.573, 13.534], [-6.403, -2.53, 13.507], [-3.718, -2.476, 13.594], [-0.879, -2.534, 13.572], [-7.32, -5.112, 13.699], [-4.508, -5.111, 13.585], [-1.883, -5.03, 13.558], [0.934, -5.146, 13.601], [-8.285, -7.682, 13.507], [-5.537, -7.615, 13.631], [-2.703, -7.647, 13.489], [-0.073, -7.635, 13.517], [-6.436, -10.258, 13.521], [-3.68, -10.167, 13.598], [-0.865, -10.183, 13.523], [1.799, -10.208, 13.512], [-5.517, -11.467, 11.38], [-2.759, -11.467, 11.38], [0.0, -11.467, 11.38], [2.759, -11.467, 11.38], [-10.115, -1.274, 11.38], [-7.356, -1.274, 11.38], [-4.598, -1.274, 11.38], [-1.839, -1.274, 11.38], [-8.276, -3.822, 11.38], [-5.517, -3.822, 11.38], [-2.759, -3.822, 11.38], [0.0, -3.822, 11.38], [1.839, -6.371, 11.38], [-6.437, -6.371, 11.38], [-3.678, -6.371, 11.38], [-0.92, -6.371, 11.38], [-7.356, -8.919, 11.38], [-4.598, -8.919, 11.38], [-1.839, -8.919, 11.38], [0.92, -8.919, 11.38], [-6.437, -10.193, 9.122], [-3.678, -10.193, 9.122], [-0.92, -10.193, 9.122], [1.839, -10.193, 9.122], [0.0, 0.0, 9.122], [-8.276, 0.0, 9.122], [-5.517, 0.0, 9.122], [-2.759, 0.0, 9.122], [-9.195, -2.548, 9.122], [-6.437, -2.548, 9.122], [-3.678, -2.548, 9.122], [-0.92, -2.548, 9.122], [0.92, -5.097, 9.122], [-7.356, -5.097, 9.122], [-4.598, -5.097, 9.122], [-1.839, -5.097, 9.122], [-8.276, -7.645, 9.122], [-5.517, -7.645, 9.122], [-2.759, -7.645, 9.122], [0.0, -7.645, 9.122], [-7.356, -8.919, 7.0], [-4.598, -8.919, 7.0], [-1.839, -8.919, 7.0], [0.92, -8.919, 7.0], [2.759, -11.467, 7.0], [-5.517, -11.467, 7.0], [-2.759, -11.467, 7.0], [0.0, -11.467, 7.0], [-10.115, -1.274, 7.0], [-7.356, -1.274, 7.0], [-4.598, -1.274, 7.0], [-1.839, -1.274, 7.0], [0.0, -3.822, 7.0], [-8.276, -3.822, 7.0], [-5.517, -3.822, 7.0], [-2.759, -3.822, 7.0], [1.839, -6.371, 7.0], [-6.437, -6.371, 7.0], [-3.678, -6.371, 7.0], [-0.92, -6.371, 7.0]]}, "structure_after_dft": {"cell_A": [[-11.034, 0.0, 0.0], [3.678, -12.741, 0.0], [0.0, 0.0, 25.795]], "symbols": ["Zr", "S", "S", "Zr", "S", "S", "Zr", "S", "S", "Zr", "S", "S", "Zr", "S", "S", "Zr", "S", "S", "Zr", "S", "S", "Zr", "S", "S", "Zr", "S", "S", "Zr", "S", "S", "Zr", "S", "S", "Zr", "S", "S", "Mo", "Mo", "Mo", "Mo", "Mo", "Mo", "Mo", "Mo", "Mo", "Mo", "Mo", "Mo", "Mo", "Mo", "Mo", "Mo", "Mo", "Mo", "Mo", "Mo", "Mo", "Mo", "Mo", "Mo", "Mo", "Mo", "Mo", "Mo", "Mo", "Mo", "Mo", "Mo", "Mo", "Mo", "Mo", "Mo", "Mo", "Mo", "Mo", "Mo", "Mo", "Mo", "Mo", "Mo", "Mo", "Mo", "Mo", "Mo", "Mo", "Mo", "Mo", "Mo", "Mo", "Mo", "Mo", "Mo", "Mo", "Mo", "Mo", "Mo", "Mo", "Mo", "Mo", "Mo", "Mo", "Mo", "Mo", "Mo", "Mo", "Mo", "Mo", "Mo", "Mo", "Mo", "Mo", "Mo", "Mo", "Mo", "Mo", "Mo"], "positions_A": [[-10.878, -17.444, 16.606], [-11.035, -15.532, 18.332], [-8.695, -16.558, 15.64], [-12.723, -14.408, 16.672], [-12.521, -12.334, 18.241], [-10.52, -13.745, 15.596], [-14.493, -11.129, 17.441], [-14.433, -8.891, 18.548], [-13.072, -10.094, 15.616], [-7.135, -17.628, 17.382], [-6.909, -15.434, 18.521], [-5.329, -16.762, 15.537], [-8.975, -14.425, 17.547], [-9.11, -12.112, 18.269], [-7.402, -13.688, 15.716], [-10.886, -11.264, 16.414], [-11.08, -9.202, 18.241], [-8.874, -9.776, 15.757], [-12.674, -7.841, 16.694], [-12.86, -5.864, 18.315], [-10.516, -6.861, 15.753], [-3.492, -17.541, 17.225], [-3.451, -15.333, 18.318], [-1.991, -16.656, 15.344], [-5.121, -14.379, 16.606], [-5.414, -12.389, 18.294], [-3.372, -12.865, 15.534], [-7.152, -11.343, 16.695], [-7.112, -9.292, 18.569], [-5.255, -9.949, 15.644], [-9.028, -8.084, 17.538], [-8.919, -5.862, 18.753], [-7.182, -6.97, 15.622], [-5.355, -7.968, 17.353], [-5.223, -5.739, 18.449], [-3.863, -7.008, 15.524], [-8.287, -0.103, 13.509], [-5.51, 0.028, 13.538], [-2.735, 0.066, 13.499], [0.087, 0.006, 13.55], [-9.124, -2.584, 13.521], [-6.403, -2.513, 13.495], [-3.705, -2.476, 13.593], [-0.887, -2.533, 13.527], [-7.35, -5.103, 13.83], [-4.525, -5.068, 13.538], [-1.858, -5.024, 13.52], [0.905, -5.124, 13.516], [-8.307, -7.678, 13.467], [-5.523, -7.626, 13.598], [-2.726, -7.572, 13.495], [-0.064, -7.619, 13.538], [-6.428, -10.272, 13.508], [-3.698, -10.188, 13.572], [-0.887, -10.124, 13.537], [1.799, -10.213, 13.514], [-5.517, -11.467, 11.361], [-2.759, -11.467, 11.361], [0.0, -11.467, 11.361], [2.759, -11.467, 11.361], [-10.115, -1.274, 11.361], [-7.356, -1.274, 11.361], [-4.598, -1.274, 11.361], [-1.839, -1.274, 11.361], [-8.276, -3.822, 11.361], [-5.517, -3.822, 11.361], [-2.759, -3.822, 11.361], [0.0, -3.822, 11.361], [1.839, -6.371, 11.361], [-6.437, -6.371, 11.361], [-3.678, -6.371, 11.361], [-0.92, -6.371, 11.361], [-7.356, -8.919, 11.361], [-4.598, -8.919, 11.361], [-1.839, -8.919, 11.361], [0.92, -8.919, 11.361], [-6.437, -10.193, 9.131], [-3.678, -10.193, 9.131], [-0.92, -10.193, 9.131], [1.839, -10.193, 9.131], [0.0, 0.0, 9.131], [-8.276, 0.0, 9.131], [-5.517, 0.0, 9.131], [-2.759, 0.0, 9.131], [-9.195, -2.548, 9.131], [-6.437, -2.548, 9.131], [-3.678, -2.548, 9.131], [-0.92, -2.548, 9.131], [0.92, -5.097, 9.131], [-7.356, -5.097, 9.131], [-4.598, -5.097, 9.131], [-1.839, -5.097, 9.131], [-8.276, -7.645, 9.131], [-5.517, -7.645, 9.131], [-2.759, -7.645, 9.131], [0.0, -7.645, 9.131], [-7.356, -8.919, 7.014], [-4.598, -8.919, 7.014], [-1.839, -8.919, 7.014], [0.92, -8.919, 7.014], [2.759, -11.467, 7.014], [-5.517, -11.467, 7.014], [-2.759, -11.467, 7.014], [0.0, -11.467, 7.014], [-10.115, -1.274, 7.014], [-7.356, -1.274, 7.014], [-4.598, -1.274, 7.014], [-1.839, -1.274, 7.014], [0.0, -3.822, 7.014], [-8.276, -3.822, 7.014], [-5.517, -3.822, 7.014], [-2.759, -3.822, 7.014], [1.839, -6.371, 7.014], [-6.437, -6.371, 7.014], [-3.678, -6.371, 7.014], [-0.92, -6.371, 7.014]]}}, {"contact_thickness": "5 planes", "contact_strains": [0.0133, -0.0072], "area_A2": 140.59, "weight": 0.5, "values": {"electron_barrier_eV": 0.636, "hole_barrier_eV": 1.35, "work_function_of_slab_underside_eV": 4.687, "vacuum_level_change_on_adding_sheet_eV": 0.453, "rigid_work_of_separation_J_per_m2": 2.466, "spacing_between_outer_planes_A": 2.074}, "largest_force_eV_per_A": 0.04, "structure_from_learned_potential": {"cell_A": [[-11.034, 0.0, 0.0], [3.678, -12.741, 0.0], [0.0, 0.0, 28.032]], "symbols": ["Zr", "S", "S", "Zr", "S", "S", "Zr", "S", "S", "Zr", "S", "S", "Zr", "S", "S", "Zr", "S", "S", "Zr", "S", "S", "Zr", "S", "S", "Zr", "S", "S", "Zr", "S", "S", "Zr", "S", "S", "Zr", "S", "S", "Mo", "Mo", "Mo", "Mo", "Mo", "Mo", "Mo", "Mo", "Mo", "Mo", "Mo", "Mo", "Mo", "Mo", "Mo", "Mo", "Mo", "Mo", "Mo", "Mo", "Mo", "Mo", "Mo", "Mo", "Mo", "Mo", "Mo", "Mo", "Mo", "Mo", "Mo", "Mo", "Mo", "Mo", "Mo", "Mo", "Mo", "Mo", "Mo", "Mo", "Mo", "Mo", "Mo", "Mo", "Mo", "Mo", "Mo", "Mo", "Mo", "Mo", "Mo", "Mo", "Mo", "Mo", "Mo", "Mo", "Mo", "Mo", "Mo", "Mo", "Mo", "Mo", "Mo", "Mo", "Mo", "Mo", "Mo", "Mo", "Mo", "Mo", "Mo", "Mo", "Mo", "Mo", "Mo", "Mo", "Mo", "Mo", "Mo", "Mo", "Mo", "Mo", "Mo", "Mo", "Mo", "Mo", "Mo", "Mo", "Mo", "Mo", "Mo", "Mo", "Mo", "Mo", "Mo", "Mo", "Mo", "Mo", "Mo", "Mo"], "positions_A": [[-10.905, -17.451, 19.047], [-10.967, -15.485, 20.716], [-8.77, -16.569, 17.893], [-12.693, -14.439, 19.081], [-12.488, -12.257, 20.51], [-10.6, -13.684, 17.797], [-14.505, -11.162, 19.615], [-14.4, -8.897, 20.686], [-13.065, -10.051, 17.801], [-7.059, -17.551, 19.587], [-6.945, -15.377, 20.829], [-5.309, -16.695, 17.787], [-8.967, -14.454, 19.678], [-9.039, -12.117, 20.431], [-7.3, -13.818, 17.817], [-10.844, -11.187, 18.666], [-11.01, -9.127, 20.395], [-8.799, -9.79, 17.985], [-12.64, -7.771, 18.87], [-12.785, -5.869, 20.575], [-10.504, -6.778, 17.907], [-3.449, -17.53, 19.428], [-3.424, -15.35, 20.679], [-1.878, -16.58, 17.618], [-5.118, -14.421, 19.019], [-5.427, -12.347, 20.566], [-3.348, -13.009, 17.772], [-7.103, -11.468, 18.81], [-7.106, -9.242, 20.744], [-5.23, -9.957, 17.847], [-8.959, -7.925, 19.688], [-8.902, -5.805, 21.032], [-7.175, -6.921, 17.849], [-5.378, -7.938, 19.533], [-5.212, -5.77, 20.764], [-3.831, -6.882, 17.683], [-8.286, -0.083, 15.761], [-5.504, 0.004, 15.793], [-2.725, 0.077, 15.723], [0.053, 0.054, 15.752], [-9.148, -2.572, 15.772], [-6.404, -2.528, 15.746], [-3.718, -2.475, 15.833], [-0.88, -2.534, 15.81], [-7.323, -5.112, 15.94], [-4.509, -5.11, 15.825], [-1.883, -5.029, 15.796], [0.934, -5.146, 15.838], [-8.284, -7.681, 15.744], [-5.539, -7.614, 15.872], [-2.703, -7.646, 15.729], [-0.072, -7.634, 15.756], [-6.437, -10.257, 15.758], [-3.68, -10.165, 15.836], [-0.866, -10.184, 15.762], [1.799, -10.207, 15.752], [-5.517, -11.467, 13.614], [-2.759, -11.467, 13.614], [0.0, -11.467, 13.614], [2.759, -11.467, 13.614], [-10.115, -1.274, 13.614], [-7.356, -1.274, 13.614], [-4.598, -1.274, 13.614], [-1.839, -1.274, 13.614], [-8.276, -3.822, 13.614], [-5.517, -3.822, 13.614], [-2.759, -3.822, 13.614], [0.0, -3.822, 13.614], [1.839, -6.371, 13.614], [-6.437, -6.371, 13.614], [-3.678, -6.371, 13.614], [-0.92, -6.371, 13.614], [-7.356, -8.919, 13.614], [-4.598, -8.919, 13.614], [-1.839, -8.919, 13.614], [0.92, -8.919, 13.614], [-6.437, -10.193, 11.37], [-3.678, -10.193, 11.37], [-0.92, -10.193, 11.37], [1.839, -10.193, 11.37], [0.0, 0.0, 11.37], [-8.276, 0.0, 11.37], [-5.517, 0.0, 11.37], [-2.759, 0.0, 11.37], [-9.195, -2.548, 11.37], [-6.437, -2.548, 11.37], [-3.678, -2.548, 11.37], [-0.92, -2.548, 11.37], [0.92, -5.097, 11.37], [-7.356, -5.097, 11.37], [-4.598, -5.097, 11.37], [-1.839, -5.097, 11.37], [-8.276, -7.645, 11.37], [-5.517, -7.645, 11.37], [-2.759, -7.645, 11.37], [0.0, -7.645, 11.37], [-7.356, -8.919, 9.124], [-4.598, -8.919, 9.124], [-1.839, -8.919, 9.124], [0.92, -8.919, 9.124], [2.759, -11.467, 9.124], [-5.517, -11.467, 9.124], [-2.759, -11.467, 9.124], [0.0, -11.467, 9.124], [-10.115, -1.274, 9.124], [-7.356, -1.274, 9.124], [-4.598, -1.274, 9.124], [-1.839, -1.274, 9.124], [0.0, -3.822, 9.124], [-8.276, -3.822, 9.124], [-5.517, -3.822, 9.124], [-2.759, -3.822, 9.124], [1.839, -6.371, 9.124], [-6.437, -6.371, 9.124], [-3.678, -6.371, 9.124], [-0.92, -6.371, 9.124], [-8.276, -7.645, 7.0], [-5.517, -7.645, 7.0], [-2.759, -7.645, 7.0], [0.0, -7.645, 7.0], [1.839, -10.193, 7.0], [-6.437, -10.193, 7.0], [-3.678, -10.193, 7.0], [-0.92, -10.193, 7.0], [0.0, 0.0, 7.0], [-8.276, 0.0, 7.0], [-5.517, 0.0, 7.0], [-2.759, 0.0, 7.0], [-0.92, -2.548, 7.0], [-9.195, -2.548, 7.0], [-6.437, -2.548, 7.0], [-3.678, -2.548, 7.0], [0.92, -5.097, 7.0], [-7.356, -5.097, 7.0], [-4.598, -5.097, 7.0], [-1.839, -5.097, 7.0]]}, "structure_after_dft": {"cell_A": [[-11.034, 0.0, 0.0], [3.678, -12.741, 0.0], [0.0, 0.0, 28.032]], "symbols": ["Zr", "S", "S", "Zr", "S", "S", "Zr", "S", "S", "Zr", "S", "S", "Zr", "S", "S", "Zr", "S", "S", "Zr", "S", "S", "Zr", "S", "S", "Zr", "S", "S", "Zr", "S", "S", "Zr", "S", "S", "Zr", "S", "S", "Mo", "Mo", "Mo", "Mo", "Mo", "Mo", "Mo", "Mo", "Mo", "Mo", "Mo", "Mo", "Mo", "Mo", "Mo", "Mo", "Mo", "Mo", "Mo", "Mo", "Mo", "Mo", "Mo", "Mo", "Mo", "Mo", "Mo", "Mo", "Mo", "Mo", "Mo", "Mo", "Mo", "Mo", "Mo", "Mo", "Mo", "Mo", "Mo", "Mo", "Mo", "Mo", "Mo", "Mo", "Mo", "Mo", "Mo", "Mo", "Mo", "Mo", "Mo", "Mo", "Mo", "Mo", "Mo", "Mo", "Mo", "Mo", "Mo", "Mo", "Mo", "Mo", "Mo", "Mo", "Mo", "Mo", "Mo", "Mo", "Mo", "Mo", "Mo", "Mo", "Mo", "Mo", "Mo", "Mo", "Mo", "Mo", "Mo", "Mo", "Mo", "Mo", "Mo", "Mo", "Mo", "Mo", "Mo", "Mo", "Mo", "Mo", "Mo", "Mo", "Mo", "Mo", "Mo", "Mo", "Mo", "Mo", "Mo", "Mo"], "positions_A": [[-10.907, -17.455, 18.872], [-11.052, -15.518, 20.558], [-8.721, -16.582, 17.881], [-12.735, -14.413, 18.865], [-12.554, -12.346, 20.452], [-10.521, -13.758, 17.814], [-14.517, -11.12, 19.646], [-14.478, -8.915, 20.833], [-13.053, -10.04, 17.847], [-7.14, -17.633, 19.624], [-6.907, -15.432, 20.739], [-5.357, -16.784, 17.757], [-8.978, -14.451, 19.753], [-9.123, -12.133, 20.48], [-7.396, -13.696, 17.928], [-10.919, -11.298, 18.648], [-11.088, -9.24, 20.554], [-8.931, -9.768, 17.998], [-12.706, -7.85, 19.092], [-12.874, -5.826, 20.617], [-10.584, -6.902, 18.024], [-3.495, -17.562, 19.436], [-3.463, -15.344, 20.515], [-1.983, -16.676, 17.567], [-5.117, -14.387, 18.808], [-5.436, -12.39, 20.488], [-3.377, -12.843, 17.748], [-7.186, -11.342, 18.894], [-7.12, -9.305, 20.788], [-5.265, -9.957, 17.866], [-9.065, -8.105, 19.802], [-8.922, -5.872, 20.986], [-7.194, -6.982, 17.847], [-5.369, -7.969, 19.57], [-5.245, -5.751, 20.697], [-3.813, -7.034, 17.781], [-8.283, -0.098, 15.722], [-5.505, 0.026, 15.772], [-2.741, 0.063, 15.725], [0.081, 0.002, 15.767], [-9.131, -2.584, 15.747], [-6.405, -2.516, 15.731], [-3.709, -2.484, 15.815], [-0.897, -2.537, 15.75], [-7.365, -5.105, 16.057], [-4.537, -5.057, 15.748], [-1.864, -5.024, 15.742], [0.893, -5.119, 15.725], [-8.306, -7.678, 15.691], [-5.529, -7.612, 15.828], [-2.74, -7.568, 15.712], [-0.047, -7.61, 15.753], [-6.42, -10.261, 15.722], [-3.695, -10.19, 15.787], [-0.897, -10.129, 15.749], [1.807, -10.21, 15.743], [-5.517, -11.467, 13.591], [-2.759, -11.467, 13.591], [0.0, -11.467, 13.591], [2.759, -11.467, 13.591], [-10.115, -1.274, 13.591], [-7.356, -1.274, 13.591], [-4.598, -1.274, 13.591], [-1.839, -1.274, 13.591], [-8.276, -3.822, 13.591], [-5.517, -3.822, 13.591], [-2.759, -3.822, 13.591], [0.0, -3.822, 13.591], [1.839, -6.371, 13.591], [-6.437, -6.371, 13.591], [-3.678, -6.371, 13.591], [-0.92, -6.371, 13.591], [-7.356, -8.919, 13.591], [-4.598, -8.919, 13.591], [-1.839, -8.919, 13.591], [0.92, -8.919, 13.591], [-6.437, -10.193, 11.371], [-3.678, -10.193, 11.371], [-0.92, -10.193, 11.371], [1.839, -10.193, 11.371], [0.0, 0.0, 11.371], [-8.276, 0.0, 11.371], [-5.517, 0.0, 11.371], [-2.759, 0.0, 11.371], [-9.195, -2.548, 11.371], [-6.437, -2.548, 11.371], [-3.678, -2.548, 11.371], [-0.92, -2.548, 11.371], [0.92, -5.097, 11.371], [-7.356, -5.097, 11.371], [-4.598, -5.097, 11.371], [-1.839, -5.097, 11.371], [-8.276, -7.645, 11.371], [-5.517, -7.645, 11.371], [-2.759, -7.645, 11.371], [0.0, -7.645, 11.371], [-7.356, -8.919, 9.141], [-4.598, -8.919, 9.141], [-1.839, -8.919, 9.141], [0.92, -8.919, 9.141], [2.759, -11.467, 9.141], [-5.517, -11.467, 9.141], [-2.759, -11.467, 9.141], [0.0, -11.467, 9.141], [-10.115, -1.274, 9.141], [-7.356, -1.274, 9.141], [-4.598, -1.274, 9.141], [-1.839, -1.274, 9.141], [0.0, -3.822, 9.141], [-8.276, -3.822, 9.141], [-5.517, -3.822, 9.141], [-2.759, -3.822, 9.141], [1.839, -6.371, 9.141], [-6.437, -6.371, 9.141], [-3.678, -6.371, 9.141], [-0.92, -6.371, 9.141], [-8.276, -7.645, 7.029], [-5.517, -7.645, 7.029], [-2.759, -7.645, 7.029], [0.0, -7.645, 7.029], [1.839, -10.193, 7.029], [-6.437, -10.193, 7.029], [-3.678, -10.193, 7.029], [-0.92, -10.193, 7.029], [0.0, 0.0, 7.029], [-8.276, 0.0, 7.029], [-5.517, 0.0, 7.029], [-2.759, 0.0, 7.029], [-0.92, -2.548, 7.029], [-9.195, -2.548, 7.029], [-6.437, -2.548, 7.029], [-3.678, -2.548, 7.029], [0.92, -5.097, 7.029], [-7.356, -5.097, 7.029], [-4.598, -5.097, 7.029], [-1.839, -5.097, 7.029]]}}], "notes_on_the_results": {"notes": ["a bond in the sheet has changed by over 10%, so the barriers only say where the free sheet's edges would lie"]}, "run_times": ["starting structure from the learned potential PET-MAD, 2 runs (116 to 136 atoms): 113 s each on 16 vCPUs (Intel Xeon).", "r²SCAN+rVV10 relaxation in our DFT code, 2 runs (116 to 136 atoms): 639 to 1,147 s each on 60 vCPUs (AMD EPYC).", "r²SCAN+rVV10 single point in our DFT code, 2 runs (116 to 136 atoms): 103 to 185 s each on 60 vCPUs (AMD EPYC).", "r²SCAN+rVV10 single points on the whole and its two parts in our DFT code, 2 runs (116 to 136 atoms): 218 to 307 s each on 60 vCPUs (AMD EPYC)."]}